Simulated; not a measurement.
{"formula": "RbHoS2", "space_group": "R-3m", "property": "lattice thermal conductivity", "of": {"temperature_K": 300}, "method": {"name": "the phonons' Boltzmann equation with three-phonon, four-phonon and isotope scattering, and wave-like tunnelling between branches, on forces from r²SCAN+rVV10", "program": "Our DFT code, phono3py 4.13 and FourPhonon 1.3, with our own scripts for the force constants", "known_error": "In our test of r²SCAN near 300 K on 44 crystals that are bonded in three dimensions, it lay typically 13% above single crystals' measured values and 50% above polycrystals', and one in ten was off by a factor of 2."}, "notes": ["The conductivity is a mean over directions, for the perfect lattice as it is at 0 K, whether or not that survives to this temperature.", "The force constants were fitted to the forces in 108 randomly displaced supercells, with Born charges found by perturbation theory in our DFT code with r²SCAN.", "The strongest bonds set the cubic forces' share, which says little of a loosely held atom.", "The carriers' medians are weighted by the heat that each mode carries, and that of the free path needn't be the product of the other two. These medians follow whichever modes still carry the heat, so more scattering can raise them.", "Branches are counted from the lowest at each wavevector.", "The phonons' mesh has 3,969 wavevectors, and a listed mode's share of the heat is that of all its equivalent wavevectors together. The modes nearest Γ also stand for the longer waves that the mesh misses, so their shares, and those of the lowest frequencies, depend on the mesh.", "Tunnelling between branches is in the conductivity, and is left out of the shares of the heat and of the medians.", "The grains' walls are taken to scatter every phonon. The values by axis within one grain include tunnelling.", "The 4f levels of Ho, which scatter phonons and hold heat in a real crystal, are left out.", "Wavevectors q are in the reciprocal axes of the conventional cell.", "Our tests of these vibrations against measurement had no crystal with a partly filled 4f shell in the core.", "The remaining notes are on the crystal's structure and ground state.", "Ho is calculated as trivalent, with its 4f electrons held in the core, so their moment and levels are left out. Its PAW file is pslibrary's, regenerated with an added f projector that was set by agreement with VASP.", "The gap in r²SCAN+rVV10 is usually too narrow, but the 4f levels that are left out, above all Pr's and Tb's, can really lie inside a wide gap, and make the real one narrower still."], "values": {"conductivity_W_per_m_K": 4.8, "conductivity_by_axis_W_per_m_K": {"a": 5.6, "b": 5.6, "c": 3.1}, "isotopically_pure_conductivity_W_per_m_K": 4.8, "conductivity_in_100_nm_grains_W_per_m_K": 3.4, "conductivity_by_axis_within_one_100_nm_grain_W_per_m_K": {"a": 4.1, "b": 4.1, "c": 2.0}, "frequency_below_which_heat_is_carried_in_100_nm_grains_cm-1": {"50%": 65, "90%": 118}, "percent_of_heat_by_the_lowest_three_branches_in_100_nm_grains": 69, "lattice_thermal_diffusivity_mm2_per_s": 3.3, "isochoric_heat_capacity_MJ_per_m3_K": 1.47, "heat_carriers": {"median_free_path_nm": 29, "median_speed_km_per_s": 2.0, "median_lifetime_ps": 14, "percent_of_heat_capacity_that_carries_half_the_heat": 3.5}, "frequency_below_which_heat_is_carried_cm-1": {"50%": 58, "90%": 106}, "percent_of_heat_by_frequency_cm-1": {"0 to 20": 8, "20 to 40": 20, "40 to 60": 26, "60 to 80": 22, "80 to 100": 12, "100 to 120": 6, "120 to 140": 2, "140 to 160": 0, "160 to 180": 0, "180 to 200": 0, "over 200": 5}, "percent_of_heat_by_branch": {"1": 29, "2": 23, "3": 23, "4": 4, "5": 13, "6": 3, "7 to 12": 5}, "modes_that_carry_the_most_heat": [{"branch": 3, "at": "q = (1/21, 0, 0)", "equivalent_wavevectors": 6, "frequency_cm-1": 21, "speed_km_per_s": 4.6, "lifetime_ps": 56, "percent_of_heat": 2.6}, {"branch": 1, "at": "q = (0, 1/21, 1/3)", "equivalent_wavevectors": 6, "frequency_cm-1": 17, "speed_km_per_s": 2.6, "lifetime_ps": 130, "percent_of_heat": 2.0}, {"branch": 3, "at": "q = (0, 0, 1/3)", "equivalent_wavevectors": 2, "frequency_cm-1": 21, "speed_km_per_s": 4.2, "lifetime_ps": 110, "percent_of_heat": 1.7}, {"branch": 2, "at": "q = (1/21, 0, 1/3)", "equivalent_wavevectors": 6, "frequency_cm-1": 17, "speed_km_per_s": 2.6, "lifetime_ps": 120, "percent_of_heat": 1.7}, {"branch": 2, "at": "q = (1/21, 0, 0)", "equivalent_wavevectors": 6, "frequency_cm-1": 12, "speed_km_per_s": 2.8, "lifetime_ps": 78, "percent_of_heat": 1.4}, {"branch": 3, "at": "q = (0, 1/21, 1/3)", "equivalent_wavevectors": 6, "frequency_cm-1": 27, "speed_km_per_s": 4.0, "lifetime_ps": 36, "percent_of_heat": 1.2}, {"branch": 3, "at": "q = (1/21, 1/21, 0)", "equivalent_wavevectors": 6, "frequency_cm-1": 35, "speed_km_per_s": 4.3, "lifetime_ps": 37, "percent_of_heat": 1.2}, {"branch": 3, "at": "q = (0, 2/21, 1/3)", "equivalent_wavevectors": 6, "frequency_cm-1": 42, "speed_km_per_s": 3.9, "lifetime_ps": 39, "percent_of_heat": 0.9}], "heat_capacity_weighted_anharmonic_linewidth_percent_of_frequency": 1.6, "cubic_forces_at_classical_thermal_displacements_percent_of_harmonic": 20, "four_phonon_percent_of_heat_carrying_phonons_scattering": 11, "tunnelling_percent_of_conductivity": 2}, "structure": {"cell": {"a": 4.016, "c": 22.819}, "sites": [["Rb", "3a", 0, 0, 0], ["Ho", "3b", 0, 0, 0.5], ["S", "6c", 0, 0, 0.231]], "relaxed_in": "r²SCAN+rVV10", "starting_structure": "a measured one from the Crystallography Open Database"}, "ground_state": {"method": "r²SCAN+rVV10", "program": "our DFT code", "energy_above_hull_meV_per_atom": 0, "magnetic_order_without_4f_moments": "none"}, "notes_on_the_results": {"notes": ["The conductivity would be 16% higher without four-phonon scattering, and 5% lower in the relaxation-time approximation.", "Our own correction for the longest sound waves, which phono3py's mesh samples poorly, gives 6% of the conductivity.", "By the fitted force constants, the lowest optical mode at Γ is 75 cm⁻¹, moving the atoms mostly perpendicular to c, with 70% of its kinetic energy on Rb and 28% on Ho; and the lowest mode of the waves that double the cell, at q = (0, 0, 3/2), is 41 cm⁻¹, moving the atoms mostly perpendicular to c, with 80% of its kinetic energy on Ho and 20% on S. A mode can be low because its atoms are heavy, so these shares needn't show which atom is held most loosely.", "A separate calculation of its harmonic spectrum, by frozen waves, found no imaginary mode at its own wavevectors."]}, "run_times": {"this_property": ["Drawing of randomly displaced supercells: 1 s on 4 vCPUs (Intel Xeon).", "Our DFT code, r²SCAN+rVV10 single point, 42 runs: from 7 s (24 atoms, 18 k-points) to 21 s (32 atoms, 24 k-points) on 16 vCPUs (AMD EPYC), summing to 8.4 min.", "Our DFT code, r²SCAN+rVV10 single point, 70 runs: from 9 s (16 atoms, 2×2×2 k-mesh) to 26 s (28 atoms, 8 k-points) on 4 vCPUs (AMD EPYC), summing to 21 min.", "Our DFT code, r²SCAN DFPT permittivity and Born charges with their ground state (4 atoms, 100 k-points, 240-point k-mesh for the field's response in a reduced basis, 1,400-point k-mesh for the sum of the electric susceptibility): 2.2 min on 4 vCPUs (AMD EPYC).", "phono3py and FourPhonon, phonon Boltzmann transport with three-phonon scattering and randomly sampled four-phonon processes, after a fit of force constants to given forces (4 atoms, 3,969 three-phonon q-points): 3.8 min on 16 vCPUs (AMD EPYC).", "Together these used 4.8 vCPU-hours."]}}